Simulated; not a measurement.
{"formula": "Ti5VZn4", "space_group": "P4/mmm", "property": "magnetic ground state among collinear orders", "method": {"name": "r²SCAN", "program": "dft", "known_error": "On metals of V to Ni other than oxides and halides in our tests, it told rightly whether a magnet has a net moment or is an antiferromagnet in 82 of 96, made strong magnets' net moments 14% too large on average, and gave moments to 13 of 22 that have no magnetic order. Its competing phases and elements may have used any of our builds. Put on one zero, their energies agreed within 0.13 meV per atom in nine of ten, but about one magnetic run in fifty ended in another state."}, "notes": ["The moments are spins alone, and a site's is that within a sphere whose radius is about 0.4 of its atom's shortest bond.", "Plain r²SCAN's moments in the antiferromagnetic metals that we tested were about right where the measured ones are large, but 1 to 2 μB too high where those are about 2 μB or less. Plain r²SCAN also gives moments, small or large, to many metals that have no magnetic order."], "caution": "Some of these results are doubtful; see the notes after them.", "values": {"magnetic_order": "antiferromagnetic", "kind_of_order_is_decided_in_this_method": true, "net_moment_μB_per_formula_unit": 0.0, "site_moments_μB": {"V": [1.92, -1.92]}, "list_of_orders": [{"order": "the ground state's order (spins opposed in all of the V–V pairs at 3.14 Å)", "energy_meV_per_magnetic_atom": -24}, {"order": "parallel spins (0.5 μB on Ti)", "energy_meV_per_magnetic_atom": 0}, {"order": "spins opposed in half of the Ti1–Ti1 pairs at 3.14 Å, half of the Ti2–Ti2 pairs at 3.14 Å, half of the V–V pairs at 3.14 Å, none of the Ti1–Ti2 pairs at 3.14 Å, half of the Ti2–V pairs at 5.23 Å and none of the Ti2–Ti2 pairs at 6.27 Å (0.6 μB on Ti)", "energy_meV_per_magnetic_atom": 1.7}]}, "structure": {"cell": {"a": 3.136, "c": 15.666}, "sites": [["Ti", "1a", 0, 0, 0], ["Ti", "2g", 0, 0, 0.1984], ["Ti", "2g", 0, 0, 0.3988], ["V", "1d", 0.5, 0.5, 0.5], ["Zn", "2h", 0.5, 0.5, 0.0989], ["Zn", "2h", 0.5, 0.5, 0.2988]], "relaxed_in": "r²SCAN", "starting_structure": "a calculated one from the Alexandria database"}, "ground_state": {"method": "r²SCAN", "program": "dft", "energy_above_hull_meV_per_atom": 16}, "notes_on_the_results": {"notes": ["By their coarse meshes of k-points, the list's energies can be several meV off.", "Spins are opposed in all of the V–V pairs at 3.14 Å and in none at 4.43 Å. The spins form alternating (110) layers, 2.2 Å apart.", "This is the lowest state found from 11 collinear starts. The list's distances and energies, per V, are from rougher runs with fewer k-points, on the structure relaxed from parallel spins. With the two compared states relaxed and with the full k-points, this state lies 65 meV per V below parallel spins. The list leaves out further states, from +12.4 up.", "This order ends lower than in the list, after a relaxation that shifts atoms by up to 0.07 Å."]}}